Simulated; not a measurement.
{"material": "amorphous Si₀.₆Mg₀.₄O₁.₁₆N₀.₂₉ on monolayer MoS₂", "family": "amorphous insulators on monolayer channels", "design": {"channel": "MoS2", "host": "Si", "guest": "Mg", "share": 0.4, "nitrogen": 0.2}, "what": "one periodic stack of amorphous Si₀.₆Mg₀.₄O₁.₁₆N₀.₂₉ and monolayer MoS₂, with two interfaces", "formula": "Mg22Mo12H8N16O68S24Si33", "method": "A stack is periodic, with one perfect trigonal prismatic sheet of 12 formula units between the two faces of a film of the insulator. The film was melted and quenched alone by the learned potential PET-MAD, with every mass set to 25 u, and four hydrogens on each face, which extra anions balance (two H₂O in an oxide). Restraints kept it within 21 Å, the anions apart, and each hydrogen on an anion near its face. That potential, with D3's dispersion, laid the sheet on the film and set the stack's height. Then r²SCAN+rVV10 relaxed its atoms for up to about eight steps at Γ, and r²SCAN at one other k-point lined up the sheet and the film's middle by the potentials at their atoms. The insulator's edges are medians over 6 cells of the glass alone, which PET-MAD quenched and r²SCAN relaxed. They are from PBE0 with 1/ε∞ of exact exchange, in one snapshot of PET-MAD's zero-point and 300 K vibrations. The sheet is cut from the 2H crystal, as r²SCAN+rVV10 relaxes that. Its edges are the free sheet's in HSE06, each moved as spin–orbit coupling moves r²SCAN's. The code is our DFT code, but for the crystal, the spin–orbit shifts and the glass's ε∞, which are VASP's.", "check_against_measurements": {"summary": "This method failed its check, against 20 barriers for holes by photoemission on MoS₂ and WS₂ of one or more layers. A change of insulator was 1.31 eV off (root mean square), where 0.5 was allowed and predicting no change gives 1.28. The values were 1.0 eV off, and the worst, one each of TiO₂ and ZnO, 2.5 eV. Three changes of channel on silica were 0.95 eV off, against 0.57. Six conduction edges by internal photoemission were from 0.4 eV too low to 1.4 eV too high. These figures are from before hydrogen was tethered to the anions in the melt. The channel's gap, which the barrier for electrons subtracts, is unchecked, as are the density, the permittivity and the bonds.", "properties": {}}, "caveats": ["The barriers rest on the dipoles of the film's faces, which the potential and the assumed amount of hydrogen set, and the standard errors leave that out. The potential feels no long-range field, and nothing keeps a film unpolarised. So a stack's barriers are for the film's middle, between faces whose own can differ by 2 eV. An insulator that is grown on a sheet may meet it quite differently, and its screening of the sheet's gap isn't included.", "A stack has a gap if r²SCAN gives it over 0.3 eV at its one k-point. The others are averaged in, and the mean is unsound if they are the majority.", "By our own rule, a cell is partly crystallised if its cations' strongest Bragg peak is over half a perfect crystal's. Glassy ones have 0.15 to 0.4 of it, and some lie between.", "The hybrid's gaps of these glasses can miss those of real films by about 2 eV either way. Silica's is 9.9 eV against a measured 8.9 (Afanas'ev and Stesmans, 2000).", "The quick quench leaves defects in some films, such as molecules of water, or silicon with under four anions."], "against_photoemission": "This very pair wasn't compared. In the check's SiO₂ on monolayer MoS₂, the insulator's conduction edge over the channel's valence edge is 1.41 eV above one group's measured value. In the check's SiO₂ on multilayer MoS₂, the insulator's conduction edge over the channel's valence edge is 0.97 eV above one group's measured value. Nitrogen moves the valence edge, and this design may miss by another amount.", "this_stack": {"electron_barrier_ev": 2.404, "hole_barrier_ev": 1.954, "r2scan_gap_at_one_k_point_ev": 0.332}, "mean_of_all_stacks": {"electron_barrier_ev": 2.401, "hole_barrier_ev": 1.954, "percent_with_a_gap": 93.75}, "partly_crystallised": false, "strongest_bragg_peak_of_the_cations": 0.182, "closest_pair_across_without_hydrogen": {"atoms": "S–Mg", "angstrom": 2.51}, "hydrogens_on_no_anion": 0, "oxygens_with_two_or_more_hydrogens": 0, "silicons_with_under_four_anions": 0, "quench_ps": 14.4, "structure_from_learned_potential": {"lattice_angstrom": [[11.0, 0.0, 0.0], [-5.5, 9.526, 0.0], [0.0, 0.0, 26.422]], "sites_fractional": [["Mo", 0.1547, 0.6711, 0.0694], ["S", 0.8207, 0.3389, 0.0101], ["S", 0.8214, 0.3387, 0.1277], ["Mo", 0.3209, 0.0037, 0.0699], ["S", 0.9885, 0.6713, 0.0103], ["S", 0.9884, 0.6715, 0.1283], ["Mo", 0.1538, 0.1715, 0.0687], ["S", 0.8217, 0.8376, 0.0104], ["S", 0.8202, 0.8382, 0.126], ["Mo", 0.3216, 0.5047, 0.0691], ["S", 0.9879, 0.1723, 0.0095], ["S", 0.9867, 0.1715, 0.1271], ["Mo", 0.4886, 0.8379, 0.0686], ["S", 0.1548, 0.505, 0.0103], ["S", 0.1543, 0.5037, 0.1279], ["Mo", 0.4876, 0.3377, 0.0693], ["S", 0.1556, 0.0043, 0.0103], ["S", 0.1543, 0.006, 0.1282], ["Mo", 0.6528, 0.6704, 0.0688], ["S", 0.3218, 0.338, 0.0101], ["S", 0.3205, 0.3378, 0.1279], ["Mo", 0.8214, 0.0065, 0.068], ["S", 0.4878, 0.6711, 0.0099], ["S", 0.4885, 0.6725, 0.1278], ["Mo", 0.6545, 0.1716, 0.0688], ["S", 0.3212, 0.8381, 0.0105], ["S", 0.3228, 0.8374, 0.1281], ["Mo", 0.8216, 0.5056, 0.0692], ["S", 0.4855, 0.1689, 0.0112], ["S", 0.4883, 0.1717, 0.1283], ["Mo", 0.9896, 0.8377, 0.0693], ["S", 0.6543, 0.5056, 0.011], ["S", 0.6545, 0.5056, 0.128], ["Mo", 0.9875, 0.3379, 0.0686], ["S", 0.6543, 0.0054, 0.0096], ["S", 0.6555, 0.0056, 0.1269], ["Mg", 0.4126, 0.9983, 0.4763], ["Mg", 0.8022, 0.4261, 0.8422], ["O", 0.7729, 0.4499, 0.4809], ["O", 0.4471, 0.5925, 0.3547], ["N", 0.0751, 0.9885, 0.403], ["O", 0.412, 0.8164, 0.6243], ["O", 0.8567, 0.7252, 0.4679], ["Si", 0.9794, 0.6721, 0.6544], ["O", 0.8665, 0.8299, 0.3316], ["O", 0.9118, 0.0092, 0.2393], ["Si", 0.0467, 0.1095, 0.273], ["O", 0.3899, 0.1199, 0.873], ["N", 0.0776, 0.5809, 0.2583], ["O", 0.7034, 0.581, 0.7512], ["O", 0.5095, 0.7789, 0.4289], ["Si", 0.022, 0.4253, 0.2893], ["O", 0.1641, 0.4177, 0.3052], ["O", 0.4366, 0.4508, 0.7518], ["N", 0.3425, 0.2224, 0.3841], ["Si", 0.9534, 0.0962, 0.7734], ["Si", 0.0768, 0.5351, 0.5378], ["O", 0.464, 0.4639, 0.6109], ["O", 0.0353, 0.8132, 0.6202], ["Si", 0.3888, 0.7459, 0.5703], ["Si", 0.4101, 0.7046, 0.3792], ["N", 0.5643, 0.3414, 0.6758], ["N", 0.7918, 0.8063, 0.8711], ["O", 0.5242, 0.0628, 0.6003], ["O", 0.8287, 0.3382, 0.6659], ["N", 0.0656, 0.7662, 0.3327], ["O", 0.9164, 0.2903, 0.2503], ["O", 0.2476, 0.6311, 0.3975], ["Si", 0.7134, 0.3869, 0.6468], ["O", 0.683, 0.2927, 0.3924], ["Si", 0.7983, 0.2552, 0.3679], ["Mg", 0.5655, 0.362, 0.7569], ["O", 0.8569, 0.5886, 0.8862], ["N", 0.3377, 0.9657, 0.4035], ["Si", 0.1905, 0.3542, 0.4841], ["Si", 0.421, 0.3179, 0.6427], ["O", 0.8233, 0.9195, 0.7759], ["Mg", 0.326, 0.4008, 0.3731], ["O", 0.6806, 0.201, 0.8605], ["Si", 0.5163, 0.9701, 0.6526], ["O", 0.8849, 0.2365, 0.4153], ["O", 0.1681, 0.8448, 0.233], ["O", 0.0556, 0.0736, 0.6143], ["N", 0.6625, 0.6065, 0.5442], ["O", 0.9703, 0.4102, 0.5775], ["Si", 0.0543, 0.7219, 0.2698], ["Si", 0.6965, 0.1029, 0.8165], ["O", 0.3511, 0.3353, 0.3005], ["Si", 0.2662, 0.3947, 0.2643], ["O", 0.4851, 0.6723, 0.5711], ["O", 0.7001, 0.1183, 0.3334], ["O", 0.9582, 0.708, 0.7106], ["Si", 0.4824, 0.5284, 0.5505], ["N", 0.0038, 0.6319, 0.5246], ["Mg", 0.0128, 0.1586, 0.3939], ["Si", 0.9104, 0.6042, 0.4717], ["O", 0.9964, 0.6099, 0.4216], ["Si", 0.991, 0.4131, 0.6382], ["Mg", 0.0652, 0.4563, 0.4117], ["Si", 0.9556, 0.9033, 0.6062], ["O", 0.105, 0.4444, 0.493], ["Si", 0.905, 0.7404, 0.8642], ["O", 0.5794, 0.7022, 0.7992], ["O", 0.5887, 0.0987, 0.7698], ["O", 0.2658, 0.2583, 0.6709], ["O", 0.6225, 0.9099, 0.2436], ["N", 0.9285, 0.4078, 0.341], ["Si", 0.5668, 0.6091, 0.7498], ["O", 0.7172, 0.5426, 0.333], ["Mg", 0.3118, 0.2167, 0.5219], ["Si", 0.2591, 0.0616, 0.4152], ["O", 0.3953, 0.1733, 0.7547], ["O", 0.5142, 0.1858, 0.5122], ["Mg", 0.1876, 0.767, 0.3896], ["Mg", 0.7871, 0.5134, 0.5535], ["O", 0.4429, 0.8162, 0.3335], ["Mg", 0.6914, 0.2491, 0.4641], ["O", 0.0683, 0.8664, 0.8826], ["Si", 0.5464, 0.2412, 0.8707], ["Mg", 0.4906, 0.7007, 0.2823], ["Si", 0.0363, 0.9047, 0.3448], ["N", 0.8546, 0.1735, 0.7874], ["N", 0.9862, 0.1018, 0.7101], ["O", 0.6744, 0.3318, 0.5869], ["N", 0.355, 0.4223, 0.5108], ["O", 0.415, 0.9926, 0.6923], ["O", 0.6529, 0.9482, 0.8404], ["Si", 0.5792, 0.8824, 0.4759], ["Si", 0.0867, 0.1852, 0.6621], ["O", 0.0593, 0.5797, 0.6537], ["Si", 0.7102, 0.8433, 0.823], ["Si", 0.7768, 0.6829, 0.2975], ["O", 0.8901, 0.6809, 0.2565], ["Si", 0.4161, 0.0362, 0.7519], ["O", 0.3941, 0.212, 0.592], ["O", 0.1747, 0.3488, 0.4212], ["O", 0.4511, 0.1598, 0.3062], ["Mg", 0.7662, 0.9071, 0.6979], ["N", 0.1471, 0.0448, 0.3009], ["N", 0.6704, 0.007, 0.6726], ["Si", 0.5264, 0.1887, 0.5726], ["O", 0.8643, 0.4841, 0.7737], ["O", 0.0709, 0.3269, 0.6495], ["Si", 0.77, 0.7553, 0.5132], ["O", 0.9369, 0.7487, 0.8037], ["O", 0.1132, 0.1892, 0.5004], ["O", 0.6632, 0.6977, 0.2651], ["O", 0.3015, 0.9191, 0.7865], ["Mg", 0.7673, 0.17, 0.7176], ["O", 0.3636, 0.5392, 0.2381], ["O", 0.6058, 0.3305, 0.924], ["Mg", 0.7492, 0.8457, 0.2156], ["O", 0.9743, 0.1423, 0.3215], ["Si", 0.3152, 0.1735, 0.3205], ["Mg", 0.7929, 0.0798, 0.279], ["O", 0.8189, 0.5555, 0.6317], ["O", 0.5913, 0.7001, 0.6995], ["O", 0.2291, 0.6266, 0.5638], ["O", 0.8097, 0.8337, 0.635], ["Mg", 0.4855, 0.0143, 0.3446], ["O", 0.7029, 0.8527, 0.4959], ["O", 0.1533, 0.2461, 0.2372], ["O", 0.6, 0.362, 0.828], ["Mg", 0.2266, 0.0017, 0.8321], ["Mg", 0.6178, 0.6773, 0.6297], ["O", 0.2505, 0.051, 0.48], ["Mg", 0.8943, 0.5653, 0.3583], ["N", 0.109, 0.138, 0.8041], ["O", 0.9186, 0.8788, 0.5439], ["Mg", 0.2759, 0.2559, 0.7559], ["O", 0.4453, 0.844, 0.5182], ["Mg", 0.5726, 0.3409, 0.349], ["Mg", 0.044, 0.9837, 0.4824], ["O", 0.6182, 0.0402, 0.4649], ["Si", 0.8695, 0.6276, 0.761], ["H", 0.9358, 0.3067, 0.2146], ["H", 0.1603, 0.6074, 0.2348], ["H", 0.1889, 0.9374, 0.2443], ["H", 0.568, 0.9367, 0.2228], ["H", 0.1132, 0.1787, 0.8391], ["H", 0.669, 0.4302, 0.9188], ["H", 0.0892, 0.8801, 0.9183], ["H", 0.7545, 0.8042, 0.9063]]}, "structure_after_r2scan": {"lattice_angstrom": [[11.0, 0.0, 0.0], [-5.5, 9.526, 0.0], [0.0, 0.0, 26.422]], "sites_fractional": [["Mo", 0.1607, 0.677, 0.0693], ["S", 0.8266, 0.345, 0.0092], ["S", 0.8272, 0.3445, 0.1274], ["Mo", 0.3269, 0.0098, 0.07], ["S", 0.9953, 0.6783, 0.0098], ["S", 0.994, 0.6764, 0.1283], ["Mo", 0.1603, 0.1774, 0.0686], ["S", 0.828, 0.8433, 0.0099], ["S", 0.8255, 0.8435, 0.1265], ["Mo", 0.3274, 0.5103, 0.0689], ["S", 0.9944, 0.178, 0.0089], ["S", 0.9932, 0.1778, 0.1272], ["Mo", 0.4941, 0.844, 0.0682], ["S", 0.1611, 0.5113, 0.0097], ["S", 0.1602, 0.5091, 0.1279], ["Mo", 0.4935, 0.3432, 0.0688], ["S", 0.1613, 0.0098, 0.0102], ["S", 0.1605, 0.0118, 0.1286], ["Mo", 0.6587, 0.6759, 0.0686], ["S", 0.3275, 0.3438, 0.0095], ["S", 0.327, 0.3436, 0.1278], ["Mo", 0.8274, 0.0124, 0.0678], ["S", 0.4932, 0.6766, 0.0093], ["S", 0.4938, 0.6779, 0.1279], ["Mo", 0.6598, 0.1778, 0.0682], ["S", 0.3265, 0.8442, 0.0099], ["S", 0.3287, 0.8429, 0.1284], ["Mo", 0.8274, 0.5117, 0.0686], ["S", 0.4903, 0.1743, 0.0104], ["S", 0.4945, 0.1776, 0.1284], ["Mo", 0.9954, 0.8437, 0.0694], ["S", 0.6598, 0.511, 0.01], ["S", 0.66, 0.5103, 0.128], ["Mo", 0.9937, 0.3441, 0.0682], ["S", 0.6601, 0.0115, 0.0087], ["S", 0.6609, 0.0121, 0.1268], ["Mg", 0.4104, 0.9965, 0.4766], ["Mg", 0.8046, 0.4236, 0.8409], ["O", 0.7732, 0.4487, 0.4807], ["O", 0.4473, 0.5926, 0.3542], ["N", 0.0733, 0.9874, 0.4023], ["O", 0.4095, 0.8152, 0.6255], ["O", 0.8554, 0.7237, 0.4682], ["Si", 0.9774, 0.6704, 0.6542], ["O", 0.866, 0.83, 0.33], ["O", 0.9131, 0.0101, 0.2383], ["Si", 0.0486, 0.1105, 0.272], ["O", 0.3892, 0.1194, 0.874], ["N", 0.0788, 0.5812, 0.2579], ["O", 0.699, 0.5758, 0.7511], ["O", 0.5047, 0.773, 0.43], ["Si", 0.0226, 0.4259, 0.2895], ["O", 0.1646, 0.4175, 0.3044], ["O", 0.4325, 0.4465, 0.7519], ["N", 0.3397, 0.222, 0.3834], ["Si", 0.9513, 0.0931, 0.7742], ["Si", 0.0756, 0.5349, 0.5383], ["O", 0.4624, 0.4614, 0.611], ["O", 0.0343, 0.8123, 0.6203], ["Si", 0.3878, 0.7448, 0.5715], ["Si", 0.4096, 0.7042, 0.3791], ["N", 0.5616, 0.3373, 0.6757], ["N", 0.789, 0.8014, 0.8707], ["O", 0.5203, 0.061, 0.6017], ["O", 0.8274, 0.3371, 0.6659], ["N", 0.0645, 0.7661, 0.3321], ["O", 0.9164, 0.2915, 0.2502], ["O", 0.246, 0.6309, 0.3958], ["Si", 0.7114, 0.3844, 0.6468], ["O", 0.6829, 0.2923, 0.3925], ["Si", 0.7985, 0.2556, 0.368], ["Mg", 0.5591, 0.3566, 0.7574], ["O", 0.858, 0.5858, 0.8863], ["N", 0.3368, 0.9668, 0.4034], ["Si", 0.1884, 0.3543, 0.4841], ["Si", 0.4195, 0.3154, 0.6427], ["O", 0.8205, 0.9164, 0.7759], ["Mg", 0.3249, 0.4007, 0.3726], ["O", 0.6781, 0.1959, 0.8621], ["Si", 0.5144, 0.9689, 0.6539], ["O", 0.8846, 0.2361, 0.4153], ["O", 0.1661, 0.8445, 0.2321], ["O", 0.0538, 0.0724, 0.6142], ["N", 0.6605, 0.6046, 0.5446], ["O", 0.9684, 0.4083, 0.5774], ["Si", 0.0534, 0.7209, 0.2693], ["Si", 0.6928, 0.0983, 0.8173], ["O", 0.3518, 0.3356, 0.2994], ["Si", 0.2668, 0.3948, 0.2635], ["O", 0.4835, 0.6708, 0.5721], ["O", 0.7017, 0.119, 0.3332], ["O", 0.9548, 0.7065, 0.7103], ["Si", 0.4804, 0.5271, 0.5508], ["N", 0.0021, 0.6314, 0.5254], ["Mg", 0.0126, 0.1586, 0.3938], ["Si", 0.9106, 0.6039, 0.4721], ["O", 0.9975, 0.6107, 0.422], ["Si", 0.9888, 0.4111, 0.6382], ["Mg", 0.0652, 0.4571, 0.4123], ["Si", 0.9541, 0.902, 0.6064], ["O", 0.1032, 0.445, 0.4927], ["Si", 0.9032, 0.7369, 0.8638], ["O", 0.5763, 0.6983, 0.7992], ["O", 0.5827, 0.095, 0.772], ["O", 0.2643, 0.2563, 0.6702], ["O", 0.6237, 0.9105, 0.2435], ["N", 0.9291, 0.4083, 0.3412], ["Si", 0.5629, 0.6048, 0.7496], ["O", 0.7177, 0.5427, 0.333], ["Mg", 0.3032, 0.2141, 0.5236], ["Si", 0.2574, 0.0619, 0.4152], ["O", 0.3883, 0.1689, 0.7562], ["O", 0.516, 0.1822, 0.5124], ["Mg", 0.187, 0.7682, 0.3896], ["Mg", 0.7854, 0.511, 0.5534], ["O", 0.4463, 0.8182, 0.3339], ["Mg", 0.6921, 0.2469, 0.4645], ["O", 0.0661, 0.8637, 0.882], ["Si", 0.5467, 0.2393, 0.8713], ["Mg", 0.4911, 0.7006, 0.2825], ["Si", 0.0358, 0.905, 0.3439], ["N", 0.8507, 0.1692, 0.7881], ["N", 0.9904, 0.1018, 0.7115], ["O", 0.6729, 0.3298, 0.5869], ["N", 0.3514, 0.4204, 0.5116], ["O", 0.4126, 0.9907, 0.6938], ["O", 0.6496, 0.9432, 0.8409], ["Si", 0.5768, 0.8795, 0.4763], ["Si", 0.0854, 0.1835, 0.6623], ["O", 0.0576, 0.578, 0.6536], ["Si", 0.7075, 0.8391, 0.8227], ["Si", 0.7764, 0.6814, 0.2968], ["O", 0.889, 0.678, 0.2557], ["Si", 0.4106, 0.0321, 0.7534], ["O", 0.3923, 0.2102, 0.5915], ["O", 0.1745, 0.3501, 0.4211], ["O", 0.4523, 0.1604, 0.3062], ["Mg", 0.7624, 0.9045, 0.6982], ["N", 0.1479, 0.0447, 0.2999], ["N", 0.6695, 0.0073, 0.6738], ["Si", 0.5248, 0.1863, 0.5727], ["O", 0.8617, 0.4799, 0.7718], ["O", 0.0686, 0.3245, 0.6494], ["Si", 0.768, 0.7533, 0.5135], ["O", 0.9318, 0.7431, 0.8033], ["O", 0.1082, 0.1882, 0.4994], ["O", 0.6626, 0.6955, 0.264], ["O", 0.2947, 0.915, 0.7879], ["Mg", 0.7635, 0.1704, 0.7188], ["O", 0.3632, 0.5401, 0.2374], ["O", 0.606, 0.3317, 0.9244], ["Mg", 0.7499, 0.8463, 0.2158], ["O", 0.9767, 0.144, 0.3206], ["Si", 0.3157, 0.1737, 0.3199], ["Mg", 0.7948, 0.0807, 0.2789], ["O", 0.8167, 0.5533, 0.6316], ["O", 0.5892, 0.6966, 0.6994], ["O", 0.2282, 0.6246, 0.5643], ["O", 0.8085, 0.8329, 0.6354], ["Mg", 0.4878, 0.0159, 0.3455], ["O", 0.7019, 0.851, 0.4957], ["O", 0.1548, 0.2467, 0.2361], ["O", 0.6017, 0.3591, 0.8281], ["Mg", 0.2235, 0.0065, 0.8318], ["Mg", 0.6183, 0.6738, 0.63], ["O", 0.249, 0.0535, 0.4797], ["Mg", 0.8945, 0.5661, 0.359], ["N", 0.105, 0.1322, 0.8063], ["O", 0.9167, 0.8768, 0.5441], ["Mg", 0.2674, 0.2513, 0.7554], ["O", 0.4458, 0.8432, 0.5193], ["Mg", 0.5729, 0.3412, 0.3491], ["Mg", 0.0406, 0.9819, 0.4817], ["O", 0.6163, 0.0365, 0.4633], ["Si", 0.8653, 0.6233, 0.7602], ["H", 0.9193, 0.318, 0.2152], ["H", 0.1679, 0.6107, 0.2376], ["H", 0.1863, 0.9365, 0.2439], ["H", 0.5668, 0.9377, 0.2243], ["H", 0.108, 0.175, 0.8409], ["H", 0.6706, 0.4305, 0.9178], ["H", 0.0939, 0.8633, 0.9165], ["H", 0.7503, 0.7978, 0.9058]]}, "definitions": "The barrier for holes is the channel's valence edge less the insulator's, and that for electrons is the insulator's conduction edge less the channel's. By our own rule, the glass's valence edge passes over one filled level for every 20 anions, which in oxides usually puts it 0.2 to 0.7 eV under the highest, and with nitrogen can put it further. Its conduction edge passes over up to as many empty levels that are spread over fewer than ten atoms.", "run_times": ["r²SCAN and HSE06 on the channel in our DFT code, 2 runs (3 to 12 atoms): 8 to 30 s each on 16 vCPUs (AMD EPYC, Intel Xeon).", "melt, quench and vibrations of the glass with PET-MAD, 6 runs (123 atoms): 1,501 to 3,233 s each on 4 vCPUs (AMD EPYC, Intel Xeon).", "r²SCAN relaxation of the glass in our DFT code, 6 runs (123 atoms): 155 to 397 s each on 16 vCPUs (AMD EPYC).", "levels of the glass in our DFT code, once with HSE06 and twice with dielectric-dependent PBE0, 6 runs (123 atoms): 202 to 464 s each on 16 vCPUs (AMD EPYC, Intel Xeon).", "melt and quench of the film with PET-MAD, 16 runs (147 atoms): 1,793 to 3,289 s each on 4 vCPUs (AMD EPYC).", "relaxation of the sheet on the film with PET-MAD and D3, 16 runs (183 atoms): 281 to 865 s each on 4 vCPUs (AMD EPYC, Intel Xeon).", "r²SCAN+rVV10 relaxation of the stack in our DFT code, 16 runs (183 atoms): 48 to 114 s each on 16 vCPUs (AMD EPYC)."]}